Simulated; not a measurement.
{"film": "amorphous Ga–Zn oxide (Ga:Zn = 1:1)", "defect": "a doubly ionised oxygen vacancy", "series": "Oxygen vacancies in whole cells of amorphous In–Ga–Zn oxides, from film to film", "method": "Plane-wave PAW DFT in our DFT code, at the one k-point (¼, ¼, ¼) and at the film's own fixed lattice. r²SCAN found the structures, with the middle of a smooth cutoff at 330 eV in the searches and then at 540 eV. HSE06, DD-PBE0 and HISS are single points at those structures, at 510 eV. DD-PBE0 has 1/ε∞ = 0.306 of exact exchange, by the film's calculated ε∞, and HISS is a double range-separated hybrid. An even number of electrons was relaxed without spin, and then tested for a lower magnetic state in r²SCAN, but not in the hybrids. \"HSE06, relaxed\" has each structure converged again in HSE06. The search alone was at the k-point (½, ½, ½). A site is named by the metals about its O in the perfect film. A vacancy's site is the O's place that is left over when all O are matched to those by the least movement. The vacancy was relaxed at every O, and again with each near O halfway into it. Further starts came from a learned potential, which relaxed nine hard shakes at every O, and annealed the 16 lowest sites for 16 ps at up to 900 K. The neutral vacancy was relaxed at every O and about the lowest ionised forms, with metals drawn together, but had no anneal of its own, which may raise the level. A neutral form counts only if it keeps its electrons, though one that gives them to the conduction band may lie lower. A minimum or a hop wasn't kept if its atoms that move over 0.5 Å (16 or more, for a neutral form) form a chain across the cell, and so join their own images. A glass can relax for good when it's disturbed. So at low or limiting minima the defect was undone and the film relaxed, and any gain of over 0.05 eV was added back there, and at each minimum that is nearer to that film than to the first. That test can miss a gain, so a low site may still owe some of its depth to one. It can also find a gain that a form hadn't taken, which puts that form too high. A vacancy's O was put back in its own place and in other holes, 24 of them for the lowest sites. A minimum's chain across the cell was counted from the first film. But once the search had ended, up to two refused minima of charge +2 were tested further, if they lay over 0.05 eV under the lowest and had no chain as counted from a film that had relaxed for good. Each was kept if it stayed that low after more tests for a gain, and also after allowing for its change against plain vacancies in a cell four times as large. A gain that those tests found was also added back at any kept minimum that is nearer to its film than to every earlier one. The table's energies are r²SCAN single points at 540 eV on the search's structures. An O's lowest minimum may also be one that the search for hops came upon, and the low sites were searched hardest. The cell's lowest were relaxed again at 540 eV. A linear fit of ours, of the hybrids' energies to interatomic distances, then picked any further minima of charge +2 that a hybrid might put under the lowest, and up to three of those were converged too. One was passed over if it lay in another relaxed film, or if its own or a neighbour's undoing showed a gain in r²SCAN, or by that fit one of over half its depth in a hybrid. No value is the fit's. A formation energy has the Fermi level at the same method's conduction edge, with the atoms at rest, counts O from ½O₂ and H from ½H₂, and has Kumagai and Oba's correction for a charge's images, as the mean over the cell's converged structures at that charge. The level is the Fermi level at which the lowest forms that were found at the two charges tie, wherever they lie in the cell. It's counted from that edge, so one in the gap is negative. Lengths, charges and harmonic wavenumbers are r²SCAN's. In, Ga and Zn count as bonded to O within 2.65, 2.35 and 2.5 Å, and to H within 2.45, 2.2 and 2.25. A bond to O is broken or made if it passes that by 0.15 Å on both sides.", "film's_making": "The film is modelled by 8 cubic, periodic and stoichiometric cells of 162 atoms, with no surface and no hydrogen of their own. A learned potential cooled each from a melt, at 10 K/ps from 1,900 to 700 K, at no pressure. r²SCAN relaxed the cells to zero pressure, though a cube keeps a shear stress of about 1 GPa, and aged them: it put a vacancy (neutral, and +2) or a proton at each O, or a hydride beside each metal atom, relaxed, undid that and relaxed again, and kept any form that was over 0.04 eV lower with no O–O or metal–metal bond. A wider search can still find lower ones. A sputtered or ALD film isn't made so, and its structure may differ.", "known_errors": "In six cells of different compositions, r²SCAN's search for the ionised vacancy went on with more starts at every O, about 65% more hops and a longer anneal at 1,000 K, which lowered the lowest site in two, by 0.05 and 0.15 eV (2 and 10% of the long-range barrier). None of those cells was of lowered density. A minimum that is nearer to several relaxed films than to the first takes the greatest of their gains, which may be too much. At the search's own sites every method takes r²SCAN's gain, which the lowest has in about a third of the cells. Some of a site's depth in a hybrid may be a gain of the film's that r²SCAN lacks. The remaining tests were of defects at single sites in such films. Forms in five compositions were relaxed again in cells eight times as large, in r²SCAN at the lower cutoff and with no new search. Some bare vacancies then gave their electrons to the band, and fell by 0.4 to 1.5 eV (30% of r²SCAN's gap or more), so the small cell can hold forms that a film wouldn't. They were all three neutral ones whose filled level lay within 0.3 eV of the conduction edge, three of 13 from there to 0.7, and seven of nine at +1 within 0.6, but none of 13 deeper forms. With electrons kept at the defect, 39 levels moved by 0.05 eV (root mean square; 4% of that gap), and 81 formation energies by 0.06, but 20 others, in which more than five atoms move over 0.5 Å, by 0.18 (15%). At the same structures, 16 r²SCAN levels differed in VASP by 0.04 eV, and 40 formation energies by 0.07 (root mean squares; 3 and 5% of the gap). From each method's conduction edge, 29 levels lay on average 0.57 eV higher in r²SCAN than in the RPA with G₀W₀'s edge, and 0.40 higher in HSE06 (19 and 14% of G₀W₀'s gap). DD-PBE0's and HISS's differed from the RPA's by 2 and 5% of it (root mean squares), though their gaps are 17% wider.", "lab_check": "We found no measured thermodynamic level or formation energy of this defect in an amorphous film, so those and their trends with composition are unchecked. In crystalline ZnO, each method makes the vacancy deep, with no stable +1 charge, as is observed. Its filled level's depth there was 32% (1.0 eV) less than its absorption peak's energy in HSE06, which misses our bar of 0.8 eV, and 9 to 11% less in DD-PBE0 and HISS. With no bar set, 53 neutral vacancies' filled levels in amorphous InGaZnO₄ were compared with the mean optical depths of states in two sorts of transistor, which were put down to vacancies only by comparison with DFT. On average HSE06's were 17 and 31% too shallow, DD-PBE0's 36 and 13% too deep, and HISS's within 15%. HSE06's gap of amorphous InGaZnO₄ is 21% under measured ones, and DD-PBE0's and HISS's are 8 to 9% over.", "cell": {"name": "cell 3", "atoms": "Ga36 Zn36 O90", "side_Å": 12.71, "film's_density_g/cm³": 5.17, "defects_per_cm³": "5e+20"}, "table_in_r²SCAN": {"columns": "the O that was taken out and its metals; after a plain relaxation, the O whose place is vacant, the furthest move of an atom in Å and the energy; and the energy of the lowest minimum that was found with the first O's place vacant. Energies are in eV, over the table's lowest.", "rows": ["72 Ga2Zn 72 1.3 1.96 1.96", "73 GaZn2 73 1.4 2.20 2.20", "74 GaZn2 74 0.9 1.79 1.33", "75 Ga3Zn 75 0.9 1.55 1.31", "76 Ga2Zn 76 0.5 2.09 1.48", "77 GaZn2 77 1.4 2.34 2.34", "78 GaZn2 78 1.4 2.04 2.04", "79 Ga2Zn2 79 0.9 3.28 3.02", "80 Ga2Zn 80 0.9 2.66 2.58", "81 Zn3 81 1.2 1.41 1.36", "82 Ga3 82 1.0 1.65 1.50", "83 GaZn2 83 1.2 2.35 2.35", "84 Ga2Zn 84 0.7 3.77 3.77", "85 Ga2Zn2 97 2.0 0.55 0.38", "86 Ga2Zn 97 2.0 0.55 0.91", "87 Ga2Zn2 87 1.1 1.73 1.72", "88 GaZn3 88 1.0 2.92 2.92", "89 GaZn3 89 0.9 2.45 2.45", "90 Ga2Zn 90 0.9 1.00 1.00", "91 GaZn2 91 0.9 1.74 1.74", "92 GaZn2 92 2.0 0.88 0.88", "93 GaZn3 93 1.7 1.36 1.36", "94 Ga3Zn 97 3.0 0.55 none", "95 GaZn2 95 1.2 0.92 0.92", "96 Ga2Zn 96 1.2 2.04 0.46", "97 Ga2Zn2 97 0.9 0.55 0.42", "98 Ga2Zn 98 1.4 2.29 2.29", "99 Ga2Zn2 99 1.0 3.18 3.18", "100 GaZn3 133 1.6 1.73 2.08", "101 GaZn2 101 1.1 1.76 1.43", "102 GaZn2 102 1.1 1.44 1.39", "103 GaZn2 103 1.2 2.08 1.03", "104 Ga2Zn 104 1.6 1.85 1.85", "105 Ga2Zn 105 1.0 2.06 1.40", "106 GaZn2 106 1.0 2.71 2.22", "107 Ga2Zn 107 1.2 2.49 2.49", "108 Ga3 108 1.2 2.03 1.50", "109 GaZn2 109 1.0 1.13 0.91", "110 Ga2Zn2 110 1.0 2.30 1.86", "111 GaZn2 111 1.1 1.78 1.05", "112 Ga2Zn 112 0.9 1.21 0.67", "113 Ga3 113 1.3 2.31 2.31", "114 Ga2Zn 74 2.5 1.79 none", "115 GaZn2 127 2.4 0.39 none", "116 Ga2Zn 76 1.9 1.91 none", "117 GaZn3 117 0.7 2.63 2.63", "118 GaZn2 118 2.5 1.85 1.85", "119 GaZn3 119 1.4 2.42 1.60", "120 Zn4 120 0.8 2.96 2.84", "121 GaZn2 121 1.1 1.39 0.91", "122 Ga2Zn 122 1.8 2.73 2.71", "123 Ga3 123 1.1 1.89 1.69", "124 Ga2Zn 124 0.5 0.66 0.00", "125 Ga2Zn2 125 1.0 1.29 1.21", "126 Ga3 126 1.6 2.94 2.94", "127 Ga2Zn 127 1.0 0.37 0.37", "128 GaZn3 128 0.9 2.08 2.07", "129 Ga2Zn 129 1.5 1.19 1.02", "130 Ga3 130 1.3 3.66 3.22", "131 Ga3Zn 131 0.9 1.14 0.25", "132 Ga2Zn 132 1.4 2.02 1.93", "133 GaZn3 133 1.3 1.17 1.17", "134 Ga3Zn 134 0.7 3.47 2.99", "135 Ga2Zn 138 1.8 0.98 1.54", "136 GaZn2 136 0.9 2.42 2.02", "137 GaZn2 137 0.4 2.58 2.43", "138 Ga2Zn2 138 0.9 1.17 0.54", "139 GaZn2 139 1.1 1.38 1.37", "140 Ga2Zn 140 1.1 2.55 2.02", "141 Ga2Zn 141 0.4 1.97 1.97", "142 Ga2Zn 142 1.1 1.77 1.60", "143 Ga2Zn2 143 1.4 2.36 2.12", "144 Ga3 144 1.1 2.49 2.49", "145 GaZn2 145 0.7 2.73 2.73", "146 Ga2Zn 146 1.0 2.24 2.24", "147 Ga2Zn 147 1.0 2.60 1.99", "148 GaZn3 123 1.8 2.20 3.66", "149 Ga2Zn 149 1.3 2.33 2.33", "150 Ga2Zn 124 1.7 0.25 1.34", "151 Ga2Zn2 151 1.3 1.79 1.28", "152 Ga2Zn2 152 1.0 2.46 2.46", "153 Ga2Zn 153 0.8 2.91 2.75", "154 Zn4 154 1.0 1.65 1.61", "155 Ga3 155 1.0 2.56 2.33", "156 Zn3 156 1.3 0.99 0.97", "157 Ga2Zn 157 1.1 1.87 0.61", "158 GaZn3 158 1.0 0.80 0.01", "159 Ga2Zn 138 2.9 1.19 4.07", "160 Ga2Zn 160 1.3 1.42 0.96", "161 GaZn2 161 1.4 2.12 2.12"], "after_a_plain_relaxation": {"mean_eV": 1.89, "standard_deviation_eV": 0.77, "mean_by_metals_eV": {"Ga3Zn": "1.68 at 4 sites", "GaZn2": "1.82 at 22 sites", "Ga2Zn": "1.83 at 31 sites", "Ga2Zn2": "1.88 at 11 sites", "GaZn3": "1.98 at 10 sites", "Ga3": "2.44 at 8 sites"}}}, "cell's_gap_eV": {"r²SCAN": 1.62, "HSE06": 2.84, "DD-PBE0": 4.11, "HISS": 3.76, "HSE06, relaxed": 2.87}, "lowest_at_charge_+2": [{"site": "O 124 (Ga2Zn)", "its_metals_in_the_perfect_film_(and_how_many_O_each_has)": "Ga at 1.84 Å (5 O), Ga at 1.88 Å (4 O), Zn at 1.96 Å (4 O)", "film's_change": {"furthest_move": "Zn by 2.01 Å", "move_over_0.5_Å": "4 Zn, 3 Ga and 3 O", "bonds_broken": "3 Ga–O and 3 Zn–O", "bonds_made": "4 Ga–O and 5 Zn–O"}, "atoms_within_3.5_Å_xyz": "O 0.87 1.31 -0.68; Ga 0.05 0.18 -1.85; Ga 0.42 1.59 1.12; O 0.16 -1.63 -1.43; O -1.83 0.29 -1.42; Zn -1.59 -1.61 -0.63; O 1.88 0.60 1.80; O -1.19 2.58 0.82; O -1.78 -2.08 1.20; O -0.67 0.81 2.80; Zn -2.35 1.91 -0.54; Ga 2.99 -0.54 0.90; O 2.35 -2.24 0.43; Zn -1.58 -1.02 2.76", "formation_energy_eV": {"r²SCAN": 2.88, "HSE06": 3.21, "DD-PBE0": 4.27, "HISS": 4.13, "HSE06, relaxed": 3.25}}, {"site": "O 158 (GaZn3)", "its_metals_in_the_perfect_film_(and_how_many_O_each_has)": "Ga at 1.88 Å (5 O), Zn at 1.96 Å (5 O), Zn at 2.00 Å (4 O), Zn at 2.13 Å (5 O)", "film's_change": {"furthest_move": "Zn by 2.82 Å", "move_over_0.5_Å": "4 Zn, 9 O and 1 Ga", "bonds_broken": "2 Ga–O and 5 Zn–O", "bonds_made": "6 Zn–O"}, "atoms_within_3.5_Å_xyz": "Ga -1.97 0.14 -0.68; O -1.92 -0.24 1.22; Zn -0.25 -0.28 2.34; O -1.12 -0.68 -2.08; Zn 0.49 2.28 -0.82; O 2.07 1.10 -0.87; O 1.59 0.58 1.97; O -1.48 1.90 -1.06; O 0.56 -2.07 1.95; Zn 0.19 -2.92 0.17; Ga 2.95 0.63 0.73; O -1.60 -2.76 -0.42; O 0.68 3.14 0.92", "formation_energy_eV": {"r²SCAN": 2.89, "HSE06": 3.21, "DD-PBE0": 4.31, "HISS": 4.23, "HSE06, relaxed": 3.24}}, {"site": "O 124 (Ga2Zn)", "its_metals_in_the_perfect_film_(and_how_many_O_each_has)": "Ga at 1.84 Å (5 O), Ga at 1.88 Å (4 O), Zn at 1.96 Å (4 O)", "film's_change": {"furthest_move": "Zn by 1.71 Å", "move_over_0.5_Å": "6 Zn, 6 O and 3 Ga", "bonds_broken": "4 Ga–O and 6 Zn–O", "bonds_made": "4 Ga–O and 5 Zn–O"}, "atoms_within_3.5_Å_xyz": "O 0.68 1.11 -1.05; Zn 0.30 -1.60 0.76; Ga 0.56 1.61 0.73; O 1.28 0.02 1.41; Ga -0.34 -0.32 -1.85; O 0.16 -1.92 -1.17; O -2.03 0.32 -1.49; O -1.46 -1.93 1.31; O -1.07 2.55 0.77; Zn -2.27 1.96 -0.63; Ga 2.93 -0.59 0.84; O -0.86 0.80 3.05; O 2.24 -2.37 0.46; Ga 0.94 1.92 -2.72; Zn -1.73 -0.90 2.90", "formation_energy_eV": {"r²SCAN": 2.92, "HSE06": 3.18, "DD-PBE0": 4.27, "HISS": 4.09, "HSE06, relaxed": 3.21}}, {"site": "O 158 (GaZn3)", "its_metals_in_the_perfect_film_(and_how_many_O_each_has)": "Ga at 1.88 Å (5 O), Zn at 1.96 Å (5 O), Zn at 2.00 Å (4 O), Zn at 2.13 Å (5 O)", "film's_change": {"furthest_move": "Zn by 2.18 Å", "move_over_0.5_Å": "4 Zn, 6 O and 1 Ga", "bonds_broken": "2 Ga–O and 4 Zn–O", "bonds_made": "5 Zn–O"}, "atoms_within_3.5_Å_xyz": "Ga -1.98 0.19 -0.62; O -1.91 -0.17 1.26; Zn -0.23 -0.24 2.34; O -1.13 -0.68 -1.99; O 2.02 1.12 -0.83; Zn 0.46 2.33 -0.78; O 1.57 0.64 2.01; O -1.51 1.94 -1.06; Zn 0.17 -2.91 0.25; O 0.56 -2.05 2.02; Ga 2.92 0.66 0.76; O -1.63 -2.73 -0.29; O 0.65 3.19 0.95; O 3.19 -1.19 0.68", "formation_energy_eV": {"r²SCAN": 2.94, "HSE06": 3.26, "DD-PBE0": 4.36, "HISS": 4.26, "HSE06, relaxed": 3.29}}], "lowest_at_charge_0,_from_210_starts": [{"site": "O 123 (Ga3)", "trapped_electrons": {"in_a_bond_whose_level_is_mixed_with_r²SCAN's_highest_valence_state,_or_lies_under_it": "Ga with 3 O (and gains 0.59 e), Ga with 3 O (and gains 0.66 e)", "closest_of_those_metals": "Ga–Ga at 2.45 Å, against 3.42 in the perfect film"}, "film's_change": {"furthest_move": "Ga by 1.09 Å", "move_over_0.5_Å": "2 Ga, 2 Zn and 1 O", "bonds_broken": "2 Zn–O", "bonds_made": "1 Ga–O and 1 Zn–O"}, "atoms_within_3.5_Å_xyz": "Ga -0.21 -0.55 -1.24; Ga -0.70 1.46 0.08; O 0.45 1.90 1.55; O 1.52 -0.83 -1.86; O -1.30 -2.03 -0.96; Ga 1.90 -1.72 1.50; O 0.84 -0.93 2.77; Zn 2.46 1.43 1.15; O 1.10 -2.85 0.36; O 2.98 -0.44 0.69; O -2.38 1.70 1.04; O -0.64 0.12 -3.06; Zn -0.28 0.76 3.04; O -0.61 2.82 -1.29; Zn -0.77 -3.26 0.57; O 2.46 2.30 -0.54", "formation_energy_eV": {"r²SCAN": 3.08, "HSE06": 2.84, "DD-PBE0": 2.88, "HISS": 3.04, "HSE06, relaxed": 2.84}}, {"site": "O 91 (GaZn2)", "trapped_electrons": {"of_the_highest_filled_level": "Ga with 3 O has 24% (and gains 0.74 e), Zn with 3 O has 22% (and gains 0.43 e)", "closest_of_those_metals": "Ga–Zn at 2.50 Å, against 3.27 in the perfect film"}, "film's_change": {"furthest_move": "Ga by 0.46 Å"}, "atoms_within_3.5_Å_xyz": "Ga 1.05 0.63 -0.72; Zn -0.27 -1.47 -0.39; O 1.50 1.65 0.81; Zn 0.93 0.39 2.20; O 0.42 2.07 -1.99; O 0.23 -2.78 1.08; O 2.80 0.14 -1.40; O 0.75 -2.40 -1.93; O -1.93 -2.54 -0.14; O -0.65 0.96 3.03; O 1.88 -1.14 2.63", "formation_energy_eV": {"r²SCAN": 3.19, "HSE06": 3.1, "DD-PBE0": 3.23, "HISS": 3.54, "HSE06, relaxed": 3.09}}], "level_(+2/0)_from_the_conduction_edge_eV": {"r²SCAN": 0.1, "HSE06": -0.17, "DD-PBE0": -0.69, "HISS": -0.52, "HSE06, relaxed": -0.19}, "methods_agree_on_its_sign": false, "notes": ["The defect was undone at 32 minima of charge +2, and the film gained under 0.05 eV at each."], "run_times": ["rough r²SCAN relaxations of a search, in our DFT code, 88 runs (161 to 162 atoms): 131 to 2,250 s each on 4 vCPUs (AMD EPYC, Intel Xeon).", "relaxations with a learned potential, and not DFT, 2 runs (161 atoms): 69 to 92 s each on one shared H100.", "anneals by molecular dynamics, and relaxations with a learned potential, and not DFT, 2 runs (161 atoms): 120 s each on one shared H100.", "r²SCAN single points at the search's sites, with the search for lower states, in our DFT code, 6 runs (161 atoms): 2,465 to 4,641 s each on 8 vCPUs (AMD EPYC, Intel Xeon).", "rough r²SCAN relaxations of a search, in our DFT code, 27 runs (161 atoms): 283 to 1,663 s each on 8 vCPUs (AMD EPYC, Intel Xeon).", "r²SCAN relaxation and single point, in our DFT code, 7 runs (161 to 162 atoms): 186 to 466 s each on 8 vCPUs (AMD EPYC, Intel Xeon).", "single points in HSE06, DD-PBE0, HISS, with the search for lower states, in our DFT code, 14 runs (161 to 162 atoms): 37 to 98 s each on one H100.", "HSE06 relaxation and single point, in our DFT code, 7 runs (161 to 162 atoms): 20 to 27 s each on one H100.", "single points in r²SCAN, HSE06, DD-PBE0, HISS, with the search for lower states, in our DFT code (162 atoms): 125 s on one H100.", "single points in HSE06, with the search for lower states, in our DFT code (162 atoms): 37 s on one H100.", "the whole cell's rough r²SCAN force constants, by finite differences, in our DFT code, 8 runs (161 atoms): 2,949 to 5,494 s each on 16 vCPUs (Intel Xeon).", "r²SCAN saddle search and single point, in our DFT code, 10 runs (161 atoms): 180 to 823 s each on 8 vCPUs (AMD EPYC, Intel Xeon).", "HSE06 saddle search and single point, in our DFT code, 4 runs (161 atoms): 1,203 to 2,312 s each on 16 vCPUs (Intel Xeon).", "the whole cell's rough r²SCAN force constants, by finite differences, in our DFT code, 6 runs (161 atoms): 107 to 121 s each on one H100.", "single points in HSE06, DD-PBE0, HISS, with the search for lower states, in our DFT code, 3 runs (161 atoms): 1,680 to 2,784 s each on 16 vCPUs (Intel Xeon).", "HSE06 saddle search and single point, in our DFT code, 6 runs (161 atoms): 25 to 52 s each on one H100.", "the molecule O₂ in each method, in our DFT code (2 atoms): 79 s on one H200."]}